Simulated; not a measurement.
{"formula": "Ba2AgSn6", "space_group": "P-3m1", "property": "orbital make-up of the electronic states", "method": {"name": "r²SCAN, with Löwdin's projections of the states", "program": "our DFT code", "known_error": "In our tests on 61 crystals, our DFT code and VASP agreed within 0.05 eV on a centre and 1 point on a share nine times in ten, but another choice of orbitals often changes a share by 10 to 60% of itself, and typically moves a centre by 0.1 eV, or by 0.3 for an early metal's d and 0.7 for a metal's p."}, "notes": ["Our DFT code projects the states on free atoms' orbitals, made orthogonal by Löwdin's method, and our own script averages over energy, so counts and shares are approximate.", "A shell's centre is the mean energy of the middle 80% of its filled states, over all its element's atoms, and its marks are the means around their 10% and 90% points. Its count includes its share of the bonds, so a formally empty shell has one too.", "Energies are from the Fermi level, and states are counted down to −12 eV, or −17 for Ba 5p, Sn 5s and Sn 5p. A shell may have gaps between its marks, so its centre is a mean and needn't be a level. Weight in a distant band can pull a mark far out, and the centre too.", "Densities of states are of both spins, and are converged to about 5%, except beside narrow peaks and in dips. Those at the Fermi level are averaged over about 0.1 eV, so beside a steep edge they take in its tail.", "The rest of the states lies in shells that aren't named, such as most elements' outer s, or in no orbital, as between the atoms. Most metals' empty p shells aren't projected on, so their neighbours' counts and shares take in part of that weight.", "The empty d shell of Ba is projected on for the shares, and not for the counts.", "The d shell of Ba is wide enough to take in part of the neighbours' states, so its weight at the Fermi level can be too high.", "These states are calculated without spin–orbit coupling, which would split Ba 5p and Sn 5p.", "The remaining notes are on the crystal's structure and ground state.", "r²SCAN puts grey tin, the reference for Sn, about 0.1 eV per atom too far below white tin, the metal (against the real difference in Mehl et al., arXiv:2010.07168). So a metal's formation energy can be about 0.1 eV too high for each Sn atom, as our fit to measured intermetallics also finds, with a wide scatter. That changes its energy above the hull only where elemental Sn is a competing phase."], "values": {"filled_shells": {"Ba 5p": {"electrons_per_atom": 6.0, "centre_eV": -14.23, "lower_mark_eV": -14.3, "upper_mark_eV": -13.8}, "Ag 4d": {"electrons_per_atom": 9.8, "centre_eV": -5.09, "lower_mark_eV": -5.7, "upper_mark_eV": -4.5}, "Sn 5s": {"electrons_per_atom": 1.6, "centre_eV": -7.12, "lower_mark_eV": -9.7, "upper_mark_eV": -2.7}, "Sn 5p": {"electrons_per_atom": 2.8, "centre_eV": -2.8, "lower_mark_eV": -7.5, "upper_mark_eV": -0.7}}, "states_at_the_fermi_level_per_eV_per_atom": 0.4, "mean_states_per_eV_per_atom_in_ranges_from_the_fermi_level": {"−1.5 to 0 eV": 0.4, "−0.3 to 0 eV": 0.4, "0 to 0.3 eV": 0.38, "0 to 1.5 eV": 0.48}, "shares_at_the_fermi_level_percent": {"Sn 5p": 66, "Ba 5d": 17, "Sn 5s": 9, "Ag 4d": 2, "the rest": 7}, "states_at_the_fermi_level_per_eV_per_atom_of_its_element": {"Ba 5d": 0.3, "Ag 4d": 0.058, "Sn 5s": 0.057, "Sn 5p": 0.4}}, "structure": {"cell": {"a": 7.009, "c": 6.285}, "sites": [["Ba", "2d", "1/3", "2/3", 0.1578], ["Ag", "1a", 0, 0, 0], ["Sn", "6i", 0.173, 0.827, 0.6702]], "relaxed_in": "r²SCAN", "starting_structure": "a calculated one from the Alexandria database"}, "ground_state": {"method": "r²SCAN", "program": "our DFT code", "energy_above_hull_meV_per_atom": 43, "magnetic_order": "none"}, "notes_on_the_results": {"notes": ["Within 1.5 eV of the Fermi level the density of states, per eV and atom and averaged over about 0.1 eV, is highest (0.62) at +1.15 eV. Within 1.5 eV of the Fermi level it is lowest (0.28) at −0.60 eV."]}, "run_times": {"this_property": ["Our DFT code, r²SCAN single point with density of states, 2 runs (9 atoms, 6×6×6 k-mesh, 11×11×11 k-mesh for the density of states): 19 s each on 16 vCPUs.", "Of these, the runs added for the analysis of the shells (methods run: r²SCAN) used 5.1 vCPU-minutes.", "Of these, the runs added for the analysis of the Fermi level (methods run: r²SCAN) used 5.1 vCPU-minutes.", "A calculation may also rest on runs that weren't added for it."]}}